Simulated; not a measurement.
{"formula": "V7Ga", "space_group": "I4/mmm", "property": "magnetic ground state among collinear orders", "method": {"name": "r²SCAN", "program": "dft", "known_error": "On metals of V to Ni other than oxides and halides in our tests, it told rightly whether a magnet has a net moment or is an antiferromagnet in 82 of 96, made strong magnets' net moments 14% too large on average, and gave moments to 13 of 22 that have no magnetic order. Its competing phases and elements may have used one too. Put on one zero, their energies agreed within 0.13 meV per atom in nine of ten, but about one magnetic run in fifty ended in another state."}, "notes": ["The moments are spins alone, and a site's is that within a sphere whose radius is about 0.4 of its atom's shortest bond.", "A label such as V3 counts that element's sites, in the structure's order.", "r²SCAN can give a metal moments that are too large, or that the real one lacks, and can choose the wrong order."], "caution": "Some of these results are doubtful; see the notes after them.", "structure": {"cell": {"a": 4.246, "c": 12.129}, "sites": [["V", "2a", 0, 0, 0], ["V", "4e", 0, 0, 0.2471], ["V", "8g", 0, 0.5, 0.1309], ["Ga", "2b", 0, 0, 0.5]], "relaxed_in": "r²SCAN", "starting_structure": "a calculated one from the Alexandria database"}, "values": {"magnetic_order": "antiferromagnetic", "kind_of_order_is_decided_in_this_method": true, "net_moment_μB_per_formula_unit": 0.0, "site_moments_μB": {"V3": [1.03, -1.03]}, "list_of_orders": [{"order": "the ground state's order (spins opposed in all of the V3–V3 pairs at 2.86 Å)", "energy_meV_per_magnetic_atom": -28}, {"order": "spins opposed in all of the V2–V3 pairs at 2.53 Å, all of the V1–V3 pairs at 2.64 Å and all of the V3–V3 pairs at 2.86 Å (0.2 to 0.6 μB on V)", "energy_meV_per_magnetic_atom": -2.3}, {"order": "parallel spins (0.3 μB on only 1/7 of the V)", "energy_meV_per_magnetic_atom": 0}]}, "ground_state": {"method": "r²SCAN", "program": "dft", "energy_above_hull_meV_per_atom": 40}, "notes_on_the_results": {"notes": ["By their coarse meshes of k-points, the list's energies can be several meV off.", "The crystal lies 40 meV per atom above another structure of this formula, one from our own calculations in space group F4_132.", "Spins are opposed in all of the V3–V3 pairs at 2.89 Å and in all at 3.00 Å. The spins form (101) layers 1.0 Å apart, two up and two down.", "This is the lowest state found from 37 collinear starts. The list's distances and energies, per magnetic atom, are from rougher runs with fewer k-points, on the structure relaxed from parallel spins. With the two compared states relaxed and with the full k-points, this state lies 32 meV per magnetic atom below parallel spins. The list leaves out further states, from +1.4 up. The atoms that count as magnetic here are 4/7 of the V."]}}